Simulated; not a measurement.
{"formula": "Ti4AgBi", "space_group": "Cmmm", "property": "magnetic ground state among collinear orders", "method": {"name": "r²SCAN", "program": "dft", "known_error": "On metals with no moment on V to Ni or in an f shell in our tests, it told rightly whether a magnet has a net moment or is an antiferromagnet in 4 of 7, gave moments to 7 of 18 that have no magnetic order, and made weak magnets' moments several times too large. Its competing phases and elements may have used any of our builds. Put on one zero, their energies agreed within 0.13 meV per atom in nine of ten, but about one magnetic run in fifty ended in another state."}, "notes": ["The moments are spins alone, and a site's is that within a sphere whose radius is about 0.4 of its atom's shortest bond.", "A label such as Ti1 counts that element's sites, in the structure's order.", "The values with spin–orbit coupling rest on a further run, with no atom moved and the spins started along c. All the others leave it out.", "r²SCAN can give a metal moments that are too large, or that the real one lacks, and can choose the wrong order."], "caution": "Some of these results are doubtful; see the notes after them.", "structure": {"cell": {"a": 4.8, "b": 9.945, "c": 4.653}, "sites": [["Ti", "4i", 0, 0.3252, 0], ["Ti", "4j", 0, 0.1743, 0.5], ["Ag", "2a", 0, 0, 0], ["Bi", "2c", 0.5, 0, 0.5]], "relaxed_in": "r²SCAN", "starting_structure": "a calculated one from the Alexandria database"}, "values": {"magnetic_order": "antiferromagnetic", "kind_of_order_is_decided_in_this_method": true, "net_moment_μB_per_formula_unit": 0.0, "site_moments_μB": {"Ti1": [0.76, -0.76], "Ti2": [0.73, -0.73]}, "with_spin_orbit": {"sizes_of_spin_moments_μB": {"Ti": 0.75}}, "without_it_on_the_same_k_points": {"sizes_of_spin_moments_μB": {"Ti": 0.74}}, "list_of_orders": [{"order": "spins opposed in none of the Ti1–Ti1 pairs at 2.77 Å, all of the Ti1–Ti2 pairs at 2.82 Å and none of the Ti2–Ti2 pairs at 3.48 Å", "energy_meV_per_magnetic_atom": 0}, {"order": "spins opposed in none of the Ti1–Ti1 pairs at 2.77 Å, all of the Ti1–Ti2 pairs at 2.82 Å and all of the Ti2–Ti2 pairs at 3.48 Å", "energy_meV_per_magnetic_atom": 3.4}, {"order": "the ground state's order (spins opposed in all of the Ti1–Ti1 pairs at 2.77 Å, none of the Ti1–Ti2 pairs at 2.82 Å and none of the Ti2–Ti2 pairs at 3.48 Å)", "energy_meV_per_magnetic_atom": 7.6}]}, "ground_state": {"method": "r²SCAN", "program": "dft", "energy_above_hull_meV_per_atom": 59}, "notes_on_the_results": {"notes": ["By their coarse meshes of k-points, the list's energies can be several meV off.", "Spins are parallel out to 2.77 Å, and opposed in all of the Ti1–Ti1 pairs at 2.83 Å and in all of the Ti2–Ti2 pairs at 2.83 Å. The spins form alternating (100) layers, 2.4 Å apart.", "This is the lowest state found from 27 collinear starts. The list's distances and energies, per Ti, are from rougher runs with fewer k-points, on the structure relaxed from parallel spins. With the two compared states relaxed and with the full k-points, this state lies 9.9 meV per Ti below the state that parallel spins led to. The order that is lowest in the list ends 9.9 meV per Ti above this one. Some spins of a parallel start turned over by themselves, so there is no relaxed parallel state to compare with. The list leaves out further states, from +11.2 up.", "This order ends lower than in the list, after a relaxation that strains the crystal by up to 3.1%."]}}